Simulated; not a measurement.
{"step": "hfac* + CH3CH2OH* → Hhfac* + CH3CH2O*", "abbreviations": {"Hhfac": "hexafluoroacetylacetone (enol), C5H2O2F6", "hfac": "hexafluoroacetylacetonate, C5HO2F6"}, "face": "Ir(111)", "about": "Part of a network of reactions for the thermal atomic layer deposition of Ir on itself. The slab was cut from the crystal at rev-vdW-DF2's lattice (a = 3.859 Å), and is 11.1 Å thick, with its lowest 67% of atoms held. In rev-vdW-DF2's tests of this slab with Cl, CO and an adatom, a finer k-mesh than the energies' moved an energy of adsorption by up to 0.02 eV (1.0%), a wider cell (where the site was the same) by 0.05 eV (2.3%), and more held layers by 0.06 eV (2.9%), where the percentages are of those energies' mean size.", "method": "Plane-wave PAW DFT in our DFT code. rev-vdW-DF2 made the structures and vibrations, from starts that learned potentials proposed, and r²SCAN+rVV10, optB88-vdW and RPBE are single points on those structures. optB88-vdW is close kin to rev-vdW-DF2, so their agreement shows little, and RPBE has no dispersion, so it binds large fragments too weakly. A star marks what is adsorbed. Each fragment is alone in its cell on a clean face, where a film that grows is crowded and rough. Energies are electronic, with no zero-point energy unless they say so. The slab is Ir150, with its lowest 100 atoms held, in a cell of 1.61 nm² by 30 Å, with a dipole correction. Its k-mesh is 2×2 shifted for structures and 3×3 shifted for energies, which are extrapolated from a Gaussian smearing of 0.2 eV. Each energy had a search for lower electronic states. rev-vdW-DF2's also tested for a magnet, and the other methods have spin only where it found one. Wavenumbers are with the slab held still, so by the reduced mass the stretch of a bond to one of its atoms is too low, by up to about half where that atom is much the lighter. Reactants and products are each at their lowest found, and apart, from runs that aren't among those timed here. Atoms count as bonded within 1.22 times the sum of their covalent radii plus 0.1 Å, and hollows of different stacking aren't told apart.", "search": "The learned potential PET-MAD began 18 scans and 40 guesses with the bonds half made, and refined the lowest, which it also tried at 24 other places. Another learned potential climbed from 32 copies of the lowest tops. DFT tried 2 of the lowest paths, and a lower one may exist. Moves between sites and conformers are taken to be faster than the step. One calculator jumped between all these structures, which is the likely cause of any warning on its trajectory's energy.", "known_errors": ["Against 15 barriers of small molecules on Ru, Rh, Ir and NiAl, derived from measurements (three are those of functionals that match molecular beams, one of them RPBE), the mean absolute error was 0.41 eV (46% of the mean size) in rev-vdW-DF2, 0.50 (55%) in r²SCAN+rVV10, 0.35 (39%) in optB88-vdW and 0.16 (18%) in RPBE. On average rev-vdW-DF2 put the 7 from the gas 0.56 eV (77%) too low, the 5 splittings on the surface 0.29 eV (31%) too low and the 3 recombinations 0.28 eV (22%) too high. In rev-vdW-DF2, 29 differences between them of over 0.2 eV (0.87 on average) were 58% off, and 86% had the right sign. So rev-vdW-DF2 missed our pass mark (0.2 eV and 25%, with differences under 50% off and 85% right in sign). RPBE met it. Trends between faces are barely tested. No measured case had a halogen, a precursor or a large ligand, or was on Mo or a silicide.", "A random 162 steps were searched again on PET-MAD alone, about three times as hard and from another seed. In rev-vdW-DF2 its top was over 0.1 eV lower (about 14% of a typical barrier) in 24, and that much higher in 11. Only 10 of the lower ones were converged saddles that lead to the products, and those were at most 0.5 eV lower.", "As a test of the program alone, VASP made r²SCAN+rVV10 single points on the same structures for 1099 steps of smaller fragments without spin. Its barriers differed from our DFT code's by a mean 0.004 eV (0.6% of their mean size), and by at most 0.03."], "outcome": "The top is a saddle that was converged on DFT's forces, with a negative curvature along its mode. DFT relaxations from its two sides gave the structures before and after it. Those could stop at 0.05 eV/Å, so either may be a shelf and no true minimum.", "top_above_the_reactants_eV": {"rev-vdW-DF2": -0.01, "r²SCAN+rVV10": 0.03, "optB88-vdW": -0.02, "RPBE": 0.16, "range": "0.18 eV, of values near zero (0.05 eV without RPBE)"}, "reaction_energy_eV": {"rev-vdW-DF2": 0.07, "r²SCAN+rVV10": 0.05, "optB88-vdW": 0.09, "RPBE": 0.21, "range": "0.16 eV, 152% of their mean size (0.04 eV without RPBE)", "signs": "agree"}, "rates": {"about": "By transition-state theory, at kT/h over the highest in free energy of the top and the two sides, with no tunnelling, diffusion or count of equivalent paths. Where two fragments meet, a constant is per site, and is to be multiplied by both coverages. The adsorbate's atoms vibrate harmonically on a rigid slab, with imaginary modes and those under 50 cm⁻¹ raised to that, which understates the entropy of what is loosely bound.", "°C": [200, 300, 400], "forward": {"rev-vdW-DF2_zero_point_change_to_the_top_eV": -0.06, "rev-vdW-DF2_prefactor_over_the_top_at_300_°C_per_s": "2.8e+11", "log10_rate_constant_per_s": {"rev-vdW-DF2": [11.5, 11.7, 11.8], "r²SCAN+rVV10": [11.7, 11.7, 11.7], "optB88-vdW": [11.2, 11.5, 11.7], "RPBE": [9.9, 10.4, 10.7], "range": [1.8, 1.3, 1.1], "range_without_RPBE": [0.5, 0.2, 0.1]}}, "backward": {"rev-vdW-DF2_zero_point_change_to_the_top_eV": -0.08, "rev-vdW-DF2_prefactor_over_the_top_at_300_°C_per_s": "1.1e+12", "log10_rate_constant_per_s": {"rev-vdW-DF2": [13.0, 13.1, 13.1], "r²SCAN+rVV10": [13.0, 13.0, 12.8], "optB88-vdW": [13.0, 13.1, 13.1], "RPBE": [13.0, 13.1, 13.0], "range": [0.0, 0.1, 0.3], "range_without_RPBE": [0.0, 0.1, 0.3]}}}, "in_rev-vdW-DF2": {"apart": {"hfac*": "O to 1 Ir; C to 1 Ir (×3); O to 2 Ir", "CH3CH2OH*": "O to 1 Ir", "CH3CH2O*": "O to 3 Ir", "Hhfac*": "O to 1 Ir; C to 1 Ir (×3)"}, "along_the_path": {"before": {"eV_against_the_top_on_the_structures_mesh": -0.44, "parting_O22–H23_Å": 1.0, "forming_O1–H23_Å": 1.74, "bonded": "O to 1 Ir (×3); C to 1 Ir (×3)"}, "top": {"eV_against_the_top_on_the_structures_mesh": 0.0, "parting_O22–H23_Å": 1.53, "forming_O1–H23_Å": 1.07, "bonded": "O to 1 Ir (×3); C to 1 Ir (×3)"}, "after": {"eV_against_the_top_on_the_structures_mesh": -0.04, "parting_O22–H23_Å": 2.26, "forming_O1–H23_Å": 1.01, "bonded": "O to 1 Ir (×3); C to 1 Ir (×3)"}}, "at_the_top": {"bonds_to_the_slab_Å": {"O1–Ir(s)": [2.2], "C2–Ir(s)": [2.15], "C3–Ir(s)": [2.15], "C5–Ir(s)": [2.17], "O6–Ir(s)": [2.03], "O22–Ir(s)": [2.04]}, "own_bonds_Å": {"O1–C2": 1.41, "C2–C3": 1.45, "C3–C5": 1.49, "C5–O6": 1.38, "C5–C7": 1.53, "C7–F8": 1.36, "C7–F9": 1.35, "C7–F10": 1.35, "C2–C11": 1.53, "C11–F12": 1.35, "C11–F13": 1.35, "C11–F14": 1.36, "C15–C19": 1.52, "C19–O22": 1.42}, "bader_charge_e": -1.06, "bader_charges_e": {"O1": -1.04, "C2": 0.43, "C3": -0.06, "C5": 0.5, "O6": -0.95, "C7": 1.74, "F8": -0.62, "F9": -0.64, "F10": -0.64, "C11": 1.76, "F12": -0.64, "F13": -0.63, "F14": -0.61, "C15": 0.03, "C19": 0.49, "O22": -0.98}, "work_function_eV": {"clean": 5.75, "with_it": 5.56}, "d_band_centre_of_the_bonded_atoms_when_clean_eV": -2.13, "largest_move_of_a_slab_atom_Å": 0.24, "wavenumbers_cm-1": "145i 57 60 65 66 68 75 83 109 145 158 183 198 213 219 235 247 259 283 304 341 361 396 406 472 484 505 515 536 553 564 610 660 692 723 750 797 809 856 910 914 966 980 1011 1053 1068 1075 1092 1097 1110 1119 1148 1181 1210 1223 1230 1311 1351 1379 1399 1429 1445 2159 2677 2882 2952 3022 3028 3051", "structure_Å": "O1 0.00 0.00 2.14; C2 -1.37 0.35 2.20; C3 -2.55 -0.49 2.19; H4 -3.42 -0.05 2.68; C5 -2.58 -1.97 2.06; O6 -1.30 -2.49 1.94; C7 -3.31 -2.65 3.22; F8 -2.66 -2.39 4.39; F9 -3.36 -3.99 3.08; F10 -4.58 -2.19 3.36; C11 -1.46 1.56 3.14; F12 -2.69 2.11 3.17; F13 -0.57 2.54 2.84; F14 -1.17 1.14 4.40; C15 1.11 -2.84 4.30; H16 1.13 -3.76 4.90; H17 1.81 -2.12 4.74; H18 0.09 -2.44 4.33; C19 1.52 -3.16 2.87; H20 2.52 -3.63 2.82; H21 0.80 -3.90 2.42; O22 1.53 -1.97 2.09; H23 0.38 -0.99 2.29; Ir(s) 0.54 0.27 0.02; Ir(s) -2.21 0.33 0.22; Ir(s) -3.55 -2.15 0.12; Ir(s) -0.85 -2.23 -0.03; Ir(s) 1.90 -2.12 0.10"}}, "notes": ["Whatever has over nine atoms other than H is in a wider cell than the rest. Each energy is taken against its own cell's clean slab.", "In rev-vdW-DF2, optB88-vdW, RPBE the top lies below the reactants or the products, so the barrier is only the rise to the higher of those."], "notes_on_the_results": {"doubts": ["The minimum just before the top, with the reactants side by side, lies 0.44 eV below them apart, so the barrier from there is that much higher."]}, "run_times": ["a search for a fragment's poses with the learned potential PET-MAD (164 atoms): 2,078 s on 16 vCPUs (Intel Xeon).", "a search for a step's saddles with the learned potential PET-MAD (173 atoms): 3,691 s on 16 vCPUs (Intel Xeon).", "rev-vdW-DF2 search for a saddle and its ends in our DFT code, with the learned potential PET-MAD choosing the steps (173 atoms): 5,542 s on 16 vCPUs (Intel Xeon).", "rev-vdW-DF2 relaxation of a slab in our DFT code (150 atoms): 177 s on 16 vCPUs (AMD EPYC).", "a run of our DFT code that needed more memory, 2 runs (150 to 173 atoms): 260 to 463 s each on 16 vCPUs (AMD EPYC, Intel Xeon).", "rev-vdW-DF2 single point on a slab in our DFT code, with a search for lower electronic states, 2 runs (150 to 173 atoms): 962 to 2,838 s each on 32 vCPUs (AMD EPYC, Intel Xeon).", "r²SCAN+rVV10 single point on a slab in our DFT code, with a search for lower electronic states, 2 runs (150 to 173 atoms): 475 to 903 s each on 16 vCPUs (AMD EPYC).", "optB88-vdW single point on a slab in our DFT code, with a search for lower electronic states, 2 runs (150 to 173 atoms): 189 to 256 s each on 16 vCPUs (AMD EPYC).", "RPBE single point on a slab in our DFT code, with a search for lower electronic states, 2 runs (150 to 173 atoms): 123 to 237 s each on 16 vCPUs (AMD EPYC).", "rev-vdW-DF2 single point on a slab in our DFT code, with a search for lower electronic states (150 atoms): 111 s on 16 vCPUs (AMD EPYC).", "searches for saddles and their ends with a learned potential, and not DFT (173 atoms): 32 s on one shared H100.", "rev-vdW-DF2 force constants of an adsorbate by finite differences in our DFT code, 4 runs (173 atoms): 1,678 to 2,873 s each on 16 vCPUs (AMD EPYC, Intel Xeon)."]}